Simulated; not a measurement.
{"formula": "Sr2Bi2O2Se3", "space_group": "C2/m", "property": "point defect", "of": {"defect": "Se vacancy", "site": ["Se", "4i", 0.3714, 0, 0.2858]}, "method": {"name": "r²SCAN supercell at one k-point, searched from several starting structures in PBEsol, corrected for its size, and set against HSE06's band edges", "program": "VASP 6.6.1, with our DFT code for the band edges and the permittivity, and pydefect 0.10.1 for the correction", "known_error": "Seven anion vacancies' levels were 0.6 eV from measured ones on average; formation energies were 0.5 eV off for Schottky and Frenkel pairs, nearly all in halides, and a like calculation of neutral oxygen vacancies was 0.8 eV off."}, "notes": ["The remaining notes are on the crystal's structure and ground state.", "Without spin–orbit coupling, the gap in r²SCAN of a compound of Pb, Bi or Po can be far wider than the real one, as it is in PbTe and Bi₂Te₃.", "With spin–orbit coupling a gap in r²SCAN is usually too narrow, so it needn't be nearer the real one than the gap without."], "caution": "Some of these results are doubtful; see the notes after them.", "structure": {"cell": {"a": 13.566, "b": 4.101, "c": 9.581, "beta": 123.17}, "sites": [["Sr", "4i", 0.1069, 0, 0.3977], ["Bi", "4i", 0.3086, 0, 0.8624], ["O", "4i", 0.3126, 0, 0.6479], ["Se", "2a", 0, 0, 0], ["Se", "4i", 0.3714, 0, 0.2858]], "relaxed_in": "r²SCAN", "starting_structure": "a measured one from the Crystallography Open Database"}, "values": {"host_band_gap_eV": 1.69, "stable_charges": [2, 0], "further_charges_may_be_stable": true, "transition_levels": [{"charges": "+2/0", "above_valence_band_eV": 0.81, "below_conduction_band_eV": 0.88}], "formation_energy_with_fermi_level_at_valence_band_top_eV": {"+2": -0.33, "+1": 0.51, "0": 1.28}, "formation_energy_with_fermi_level_in_mid_gap_eV": 1.28, "growth_for_these_energies": {"favours_the_defect": "most", "chemical_potentials_from_elements_at_0_K_eV": {"Se": -1.03}, "in_equilibrium_with": ["elemental Bi", "solid SrSe from the Materials Project", "solid Sr₂Bi₂O₅ from the Materials Project"]}, "opposite_growth": {"chemical_potentials_from_elements_at_0_K_eV": {"Se": -0.06}, "in_equilibrium_with": ["solid Bi₂Se₃ from the Materials Project", "solid SrBiSe₃ from the Materials Project", "solid SrSeO₃ from the Materials Project"], "adds_to_formation_energy_eV": 0.97}, "capture_of_a_carrier": {"charge_before": 2, "captures": "electron", "zero_phonon_line_eV": 0.86, "relaxation_energy_eV": 0.36, "mean_phonon_energy_meV": 21, "huang_rhys_factor": 17.1, "classical_barrier_to_nonradiative_capture_eV": 0.17, "emission_peak_if_radiative_eV": 0.5, "emission_width_at_300_K_eV": 0.33}}, "ground_state": {"method": "r²SCAN", "program": "our DFT code", "energy_above_hull_meV_per_atom": 0, "magnetic_order": "none"}, "notes_on_the_results": {"notes": ["Charges from +2 to 0 were calculated, in a supercell of 54 atoms whose images lie 10.2 Å apart. There, at one mean-value k-point, away from Γ, VASP relaxed seven defect structures with PBEsol, and then, with r²SCAN, the best at each charge that the defect held. A relaxation stops, often at its first step in the second functional, once it is predicted to gain under 4 meV more in the first or 8 meV in the second, and that gain is counted. One that runs out of steps may have up to 50 meV left. The size correction (after Kumagai and Oba) uses a static permittivity of 12 to 83 by axis. Of two sites it is on the one that is lowest at a charge of +2, by 0.42 eV in PBEsol. Its other charges were started only there, and on another site its levels may differ.", "Aligned by the mean electrostatic potential, HSE06's valence-band top lies 0.18 eV below r²SCAN's, and its conduction-band bottom 0.03 eV above r²SCAN's, whose gap is 1.48 eV with the supercell's settings. These values leave out spin–orbit coupling, which narrows the ground state's gap by 0.45 eV. Unless it is said below, a deep level stays put while those edges move, so its depth changes by that edge's shift.", "The level (+2/0) takes more than one electron at once, but there the charge +1 lies 0.03 eV higher, so near that a negative U isn't shown.", "At a charge of +2, its 2 nearest Bi (at first 2.90 Å away) move about 0.15 Å outwards, and its 2 nearest Sr (at first 3.44 Å away) move about 0.1 Å outwards. At a charge of 0, its 2 nearest Bi (at first 2.90 Å away) move about 0.2 Å inwards, and its 2 nearest Sr (at first 3.44 Å away) move about 0.05 Å outwards.", "At a charge of +2 the defect can capture an electron from the conduction-band bottom, which frees 0.86 eV. The atoms then move, by 4.1 amu^½ Å in mass-weighted distance, and give 0.36 eV to phonons, so the emission peaks at 0.50 eV. Of that relaxation, 0.13 eV is the correction for the cell's size, mostly for the ions' polarisation beyond it. The motion and its forces are only those within the cell. By the forces that set off that motion, the phonons' mean energy is 21 meV, and so the Huang–Rhys factor is 17. That makes the band 0.20 eV wide at half its height in the cold, and 0.33 eV at 300 K. The two states' parabolas cross 0.17 eV up, which is the classical barrier to capture without light. Any error in HSE06's gap passes into these energies. This capture is at the level (+2/+1), 0.83 eV above the valence-band top and 0.86 eV below the conduction-band bottom. That isn't among the levels above, since the state at a charge of +1 misses being stable by 0.03 eV where it comes nearest. In that state, with one unpaired electron and 56% of the atoms' spin on three Bi, its 2 nearest Bi (at first 2.90 Å away) move by under 0.05 Å on average, and its 2 nearest Sr (at first 3.44 Å away) move about 0.1 Å outwards. Stiff modes rule the phonons' mean energy, so the Huang–Rhys factor is a lower bound. In our tests in GaN, this method's emission peaks were 0.15 to 0.9 eV too low.", "No run was made at a negative charge, since the search stops where PBEsol shows no level of the defect's own for more electrons, so such a state isn't ruled out.", "A separate search, for the crystal's doping limits, found this defect lower, with a formation energy at the valence-band top of 2.62 eV at a charge of −1 and 3.71 eV at −2, though perhaps on another site. So a stable charge or a level may be missing or wrong here.", "O₂ is taken as no richer than at 1000 K and 1 bar, and all else is at 0 K. With the Fermi level less than 0.16 eV above the valence-band top its energy is below zero, so it would form until it had pushed the Fermi level back.", "The remaining notes are on the crystal's structure and ground state.", "The crystal's relaxation began in space group P2_1/c with 18 atoms in the primitive cell, and ended within 0.03 Å of the higher symmetry of space group C2/m."]}, "run_times": {"this_property": ["Our DFT code, r²SCAN single point (9 atoms, 48 k-points): 8 s on 4 vCPUs (AMD EPYC).", "Our DFT code, HSE06 single point with band energies (9 atoms, 81 k-points, bands at 5 k-points): 2.6 min on 16 vCPUs (AMD EPYC).", "Our DFT code, r²SCAN single point with band energies (9 atoms, 108 k-points, bands at 4 k-points): 24 s on 4 vCPUs (AMD EPYC).", "Our DFT code, r²SCAN DFPT Γ-point phonons, permittivity and Born charges with their ground state (9 atoms, 81 k-points, 375-point k-mesh for the density and further k-points of its own for the field's response): 1.9 min on 16 vCPUs (AMD EPYC).", "pydefect, finite-size charge corrections, 9 runs: 2 to 3 s each on 4 vCPUs (AMD EPYC), summing to 26 s.", "Its runs, timed or not, include those on the perfect crystal, and any on an element, but not those behind its hull of competing phases."]}}